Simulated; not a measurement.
{"formula": "Ca2Pt5InAl2", "space_group": "P4/mbm", "property": "electric field gradients and quadrupole couplings", "method": {"name": "r²SCAN", "program": "dft", "known_error": "These runs use's own PAW data, which differ from the ground state's."}, "notes": ["The gradients are for atoms at rest. Vzz is the tensor's principal value of largest size. A coupling is the size of eQVzz/h, for the isotope's tabulated quadrupole moment Q (Stone, IAEA, INDC(NDS)-0833, 2021). A site's number counts its element's sites in the structure's order.", "Spin–orbit coupling is left out, which can move the gradients at and beside Pt and In. In our tests it moved some heavy elements' by next to nothing, and Bi's in Bi₂Se₃ by over half."], "caution": "Some of these results are doubtful; see the notes after them.", "values": {"sites": {"Ca": {"Vzz_1e21_V_per_m2": -0.75, "asymmetry": 0.86, "isotope": "43Ca", "quadrupole_coupling_size_MHz": 0.744, "highest_NQR_line_MHz": 0.147}, "Pt1": {"Vzz_1e21_V_per_m2": -7.31, "asymmetry": 0.29, "Vzz_axis": "at right angles to c"}, "Pt2": {"Vzz_1e21_V_per_m2": 8.57, "asymmetry": 0.74, "Vzz_axis": "along c"}, "In": {"Vzz_1e21_V_per_m2": 2.34, "asymmetry": 0.0, "isotope": "115In", "quadrupole_coupling_size_MHz": 43.6, "highest_NQR_line_MHz": 7.27}, "Al": {"Vzz_1e21_V_per_m2": -2.01, "asymmetry": 0.05, "isotope": "27Al", "quadrupole_coupling_size_MHz": 7.14, "highest_NQR_line_MHz": 2.14}}}, "structure": {"cell": {"a": 9.894, "c": 3.654}, "sites": [["Ca", "4g", 0.1766, 0.6766, 0], ["Pt", "2c", 0, 0.5, 0.5], ["Pt", "8j", 0.0665, 0.2115, 0.5], ["In", "2a", 0, 0, 0], ["Al", "4g", 0.3783, 0.8783, 0]], "relaxed_in": "r²SCAN", "starting_structure": "a calculated one from the Alexandria database"}, "ground_state": {"method": "r²SCAN", "program": "dft", "energy_above_hull_meV_per_atom": 95, "magnetic_order": "none"}, "notes_on_the_results": {"notes": ["At Pt1, a coarser mesh of k-points changes the gradient by 9%.", "By Löwdin's projections in the DFT code, Pt1's d orbitals hold 9.09 electrons, and dxy + dx²−y² − (dxz + dyz)/2 − dz² is +0.09, with z along the axis of Vzz; Pt2's d orbitals hold 9.10 electrons, and dxy + dx²−y² − (dxz + dyz)/2 − dz² is +0.01, with z along the axis of Vzz. These counts move charge from anions to cations, so they compare only between sites with like neighbours, and to about 0.03 electron. A positive imbalance makes Vzz more positive, but uneven p orbitals, which aren't counted, often outweigh it.", "The gradient at Pt1 and Pt2 is what is left of large parts that cancel.", "At Ca, In and Al, a coarser mesh of k-points may change the gradient by up to a quarter, or by 0.04 × 10²¹ V/m² where it is small.", "We haven't compared a gradient at Pt1 and Pt2 with measurement, so the known error doesn't cover it.", "Where the asymmetry is near 1, Vzz's sign and axis say little."]}, "run_times": {"this_property": ["r²SCAN single point with electric field gradients (20 atoms, 550 k-points): 3.4 min on 4 vCPUs (Intel Xeon).", "r²SCAN single point with electric field gradients on a coarser k-mesh as a check (20 atoms, 252 k-points): 2.5 min on 4 vCPUs (Intel Xeon).", "r²SCAN single point (20 atoms, 252 k-points): 31 s on 16 vCPUs (Intel Xeon).", "Together these used 32 vCPU-minutes."]}}